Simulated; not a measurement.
{"formula": "InCmSe2", "space_group": "R-3m", "property": "relaxed structure and formation energy", "method": {"name": "r²SCAN+rVV10", "program": "dft", "known_error": "On compounds of Pa to Cm in our tests, with or without rVV10, it missed over 50 measured formation enthalpies by 0.07 to 0.08 eV per atom and 147 volumes by 2.2% on average."}, "notes": ["DFT took every step of the relaxation. No distortion of lower symmetry was looked for, except any that an order of spins or orbitals brings, so the crystal may be unstable against one.", "The values with spin–orbit coupling rest on a further run, with no atom moved and the spins started along c. All the others leave it out. With Pa to Cm we haven't tested the coupling's effect on the formation energy against measurement, and it can differ much between functionals and between programs.", "The hull is built from a list of measured and predicted phases of these elements, in the same method. Most of those were relaxed by a learned potential and then loosely by DFT, which in a few left the potential's cell as it was.", "In our tests the cohesive energies of Th to Cm missed by up to 1 eV per atom.", "The density takes Cm's mass number as 247.", "Our list of phases has no other structure of this formula, so none was compared.", "Nearly all the compounds of Cm from which the hull is built are copies of like elements' compounds, so a missing competing phase is likelier than usual.", "Curium has no stable isotope, so this crystal is radioactive.", "Its gap is called direct or indirect in the zone of the magnetic cell, which is twice as large as the crystal's primitive cell and folds its bands.", "r²SCAN+rVV10 can choose the wrong magnetic order, or give one to a crystal that really has none."], "caution": "Some of these results are doubtful; see the notes after them.", "values": {"formation_energy_eV_per_atom": -1.39, "energy_above_hull_meV_per_atom": 69, "cohesive_energy_eV_per_atom": 4.44, "band_gap_eV": 0.97, "gap_is_direct": false, "least_direct_gap_eV": 1.07, "density_g_per_cm3": 7.41, "volume_Å3_per_atom": 29.14, "magnetic_order": "antiferromagnetic", "kind_of_order_is_decided_in_this_method": true, "net_moment_μB_per_formula_unit": 0.0, "formation_energy_with_spin_orbit_eV_per_atom": -1.371, "band_gap_with_spin_orbit_eV": 0.92, "dimensions_of_bonding": 3, "is_polar": false, "nearest_neighbours_Å": {"Cm–Se": 2.92, "In–Se": 3.27}, "neighbours": {"In": "6 Se at 3.27 Å [InSe₆ octahedron, angles 80 to 100°]", "Cm": "6 Se at 2.92 Å [CmSe₆ octahedron]", "Se": "3 Cm at 2.92 Å and 3 In at 3.27 Å"}, "lowest_mixture_of_other_formulas": [{"formula": "Cm2Se3", "space_group": "Pnma", "share_of_atoms": 0.625, "formation_energy_eV_per_atom": -2.073, "structure_is_by_analogy": true}, {"formula": "InSe", "space_group": "R3m", "share_of_atoms": 0.25, "formation_energy_eV_per_atom": -0.654, "structure_is_from": "the Materials Project"}, {"formula": "In", "share_of_atoms": 0.125}], "energy_above_that_mixture_meV_per_atom": 69}, "structure": {"cell": {"a": 4.186, "c": 23.036}, "sites": [["In", "3a", 0, 0, 0], ["Cm", "3b", 0, 0, 0.5], ["Se", "6c", 0, 0, 0.2377]], "relaxed_in": "r²SCAN+rVV10", "before_relaxation": {"source": "a guess, made by putting other elements into another crystal's structure, with its cell estimated from like compounds, by learned potentials and a fit to DFT's volumes", "space_group": "R-3m", "cell": {"a": 4.285, "c": 22.547}, "sites": [["In", "3a", 0, 0, 0], ["Cm", "3b", 0, 0, 0.5], ["Se", "6c", 0, 0, 0.2375]]}}, "notes_on_the_results": {"notes": ["Through its 6 Se, In shares edges with 6 In and 6 Cm, and corners with 6 Cm. Through its 6 Se, Cm shares edges with 6 In and 6 Cm, and corners with 6 In.", "The formation energy is relative to fcc In, antiferromagnetic distorted double hcp Cm and trigonal Se.", "The relaxed crystal is itself among the listed phases, one built by analogy with a form of TlSmSe₂.", "In rougher runs, whose k-points may differ, another magnetic order lies only 1.6 meV per Cm above the one that is given, and has a gap in r²SCAN+rVV10 that is about 0.5 eV wider.", "At its size, the gap in r²SCAN+rVV10 is typically 20 to 40% too narrow, by our tests, and can be under half the real one."]}, "run_times": {"relaxation_and_ground_state": ["r²SCAN+rVV10 single point, 8 runs (spin-polarised): from 14 s (4 atoms, 144 k-points, light settings) to 29 s (8 atoms, 64 k-points, light settings) on 4 vCPUs (Intel Xeon), summing to 2.8 min.", "r²SCAN+rVV10 single point (16 atoms, 36 k-points, spin-polarised, light settings): 25 s on 16 vCPUs (Intel Xeon).", "r²SCAN+rVV10 relaxation (4 atoms, 81 k-points, spin-polarised, 9 steps): 1.9 min on 4 vCPUs (Intel Xeon).", "r²SCAN+rVV10 relaxation, 2 runs (spin-polarised): 26 s (4 atoms, 392 k-points, 2 steps) and 3.0 min (8 atoms, 196 k-points, 5 steps) on 16 vCPUs (Intel Xeon).", "r²SCAN+rVV10 single point with band energies, 3 runs (8 atoms, 196 k-points, spin-polarised): from 36 s (bands at 15 k-points) to 63 s (bands at 169 k-points) on 16 vCPUs (Intel Xeon), summing to 2.5 min.", "r²SCAN+rVV10 single point with band energies (8 atoms, 60 k-points, bands at 12 k-points, spin-polarised): 2.5 min on 4 vCPUs (Intel Xeon).", "r²SCAN+rVV10+SOC single point with band energies (8 atoms, 60 k-points, bands at 12 k-points): 60 s on 16 vCPUs (AMD EPYC).", "Together these used 2.4 vCPU-hours."]}}